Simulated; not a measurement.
{"formula": "La2Y5", "space_group": "C2/c", "property": "Bader charges", "method": {"name": "r²SCAN, with Bader's analysis of the density", "program": "our DFT code", "known_error": "In our tests on over 100 crystals, our DFT code's and VASP's mean charges of an element differed by 0.01 e in the median, and by about 0.3 e at most, in perchlorates, where our DFT code's match a calculation with all the electrons."}, "notes": ["Sites are numbered by element in the order of the structure's list, and are given only where an element's atoms differ by 0.05 e or more.", "A Bader charge is not an oxidation state: in a salt it's usually smaller, and in an alloy it also counts how the atoms share the space.", "Our own script averages the atoms' charges, and gives any maximum of the density on a bond between two like atoms of a non-metal or metalloid to those atoms.", "Electrons between the atoms, as in an electride, count as an atom's unless the density has a maximum there.", "The remaining notes are on the crystal's structure and ground state.", "r²SCAN can give a metal moments that are too large, or that the real one lacks, and can choose the wrong order."], "values": {"mean_charges_e": {"La": -0.04, "Y": 0.02}, "charges_of_unlike_sites_e": {"Y1": -0.24, "Y2": -0.13, "Y3": 0.29}, "mean_basin_volumes_Å3": {"La": 38.1, "Y": 34.0}}, "structure": {"cell": {"a": 16.144, "b": 6.454, "c": 9.498, "beta": 95}, "sites": [["La", "8f", 0.0744, 0.1685, 0.1119], ["Y", "4e", 0, 0.6585, 0.25], ["Y", "8f", 0.1473, 0.3399, 0.4673], ["Y", "8f", 0.2132, 0.1686, 0.8205]], "relaxed_in": "r²SCAN", "starting_structure": "a calculated one from the Alexandria database"}, "ground_state": {"method": "r²SCAN", "program": "our DFT code", "energy_above_hull_meV_per_atom": 22, "magnetic_order": "antiferromagnetic"}, "run_times": {"this_property": ["Our DFT code, r²SCAN single point with Bader charges, 2 runs (28 atoms, 120 k-points, spin-polarised): 3.9 to 8.8 min each on 16 vCPUs (AMD EPYC)."]}}